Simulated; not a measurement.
{"formula": "Cu2MgSnTe4", "space_group": "I-42m", "property": "point defect", "of": {"defect": "Cu on Mg's site"}, "method": {"name": "DD-RSH-CAM supercell at one k-point, with the atoms held where r²SCAN+rVV10 left them after a search in PBEsol, and corrected for its size", "program": "VASP 6.6.1, with our DFT code for the band gap and the permittivities, and pydefect 0.10.1 for the correction", "known_error": "This sort of defect wasn't checked systematically, but donors' levels deeper than 0.1 eV were 0.4 eV from measured ones on average, and anion vacancies' 0.2 eV."}, "notes": ["Those differ slightly, which adds to the error of any difference between the runs, and can by itself fail a check.", "Where Cu has a partly filled d or f shell, its levels are less sure, since its structures and spins come from semilocal functionals, and a hybrid too can misplace such a shell.", "Only the nearest neighbours are listed, so longer bonds may be left out.", "The remaining notes are on the crystal's structure and ground state.", "The ground state's two gaps alone don't show whether spin–orbit coupling has inverted the bands.", "r²SCAN+rVV10 puts Cu's and Ag's filled d levels too high, so such a compound's gap is typically 0.6 to 1.1 eV too narrow, and can close.", "With spin–orbit coupling a gap in r²SCAN+rVV10 is usually too narrow, unless the bands are inverted, so it needn't be nearer the real one than the gap without."], "caution": "Some of these results are doubtful; see the notes after them.", "structure": {"cell": {"a": 6.197, "c": 12.299}, "sites": [["Cu", "4d", 0, 0.5, 0.25], ["Mg", "2a", 0, 0, 0], ["Sn", "2b", 0, 0, 0.5], ["Te", "8i", 0.2497, 0.2497, 0.1405]], "relaxed_in": "r²SCAN+rVV10", "starting_structure": "a calculated one from the Open Quantum Materials Database"}, "values": {"host_band_gap_eV": 1.16, "stable_charges": [0, -1], "transition_levels": [{"charges": "0/-1", "above_valence_band_eV": null, "below_conduction_band_eV": null}]}, "ground_state": {"method": "r²SCAN+rVV10", "program": "our DFT code", "energy_above_hull_meV_per_atom": 28, "magnetic_order": "none"}, "notes_on_the_results": {"notes": ["Charges from +1 to −3 were calculated, in a supercell of 48 atoms whose images lie 11.6 Å apart. There, at one mean-value k-point, away from Γ, VASP relaxed 15 defect structures with PBEsol, and then, with r²SCAN+rVV10, the best at each charge that the defect held. A relaxation stops, often at its first step in the second functional, once it is predicted to gain under 4 meV more in the first or 8 meV in the second, and that gain is counted. One that runs out of steps may have up to 50 meV left. The size correction (after Kumagai and Oba) uses a static permittivity of 11.1 to 12.1 by axis, from our DFT code's perturbation theory with r²SCAN. That functional gives this crystal a direct gap of only 0.41 eV, so the permittivity is a rough one, from a coarse k-mesh that avoids the points of high symmetry.", "VASP then ran DD-RSH-CAM on two of the defect's structures and on the perfect cell, with the atoms held. Those are the states that were stable in r²SCAN or might become so, with any other spin that lay lowest in PBEsol but that neither of the two could hold, and the hybrid hasn't tested any other charge. The valence-band top is the perfect cell's highest level, moved by r²SCAN's step from its k-point to the true top, and the gap of 1.2 eV is DD-RSH-CAM's by our DFT code. These values leave out spin–orbit coupling, which narrows the ground state's gap by 0.16 eV. DD-RSH-CAM's share of exact exchange falls from 100% at short range to 8% at long range, which is the inverse of the crystal's electronic permittivity, and is half way between at 0.4 Å. In our tests DD-RSH-CAM gives Cu₂O its measured gap, but makes those of CuCl, CuBr and CuI 0.5 to 0.8 eV too wide.", "A carrier is widely spread in the hybrid. In so small a cell its exchange with itself and the size correction then make its level too deep, so that isn't settled. In our tests such acceptors came out 0.15 to 0.35 eV deeper than measured.", "As the Fermi level rises through the gap, the defect's charge goes from 0 to −1. (0/−1) isn't settled, and came out 0.27 eV above the valence-band top and 0.89 eV below the conduction-band bottom. No positive state was found to be stable in the gap.", "Counting from the valence-band top, the study from r²SCAN+rVV10's energies, in HSE06's gap of 0.9 eV, has (0/−1) at 0.12 eV. That puts (0/−1) 0.82 eV below HSE06's conduction-band bottom.", "At a charge of −1, it has 4 Te at 2.60 Å, where Mg had 4 Te at 2.79 Å. At a charge of 0, with one unpaired electron, it has 4 Te at 2.60 Å, where Mg had 4 Te at 2.79 Å.", "At a charge of 0 a carrier has a wide orbital, which in so small a cell gains up to 0.14 eV too much by exchange with itself, so it may be bound that much less."]}, "run_times": {"this_property": ["Our DFT code, r²SCAN DFPT permittivity and Born charges with their ground state (8 atoms, 144 k-points, 10×10×10 k-mesh for the density and further k-points of its own for the field's response): 90 s on 16 vCPUs (AMD EPYC).", "Our DFT code, RPA@r²SCAN dielectric matrix at one q-point with its ground state (8 atoms, 4 k-points, 985 empty bands, 150 eV screening cutoff): 16 s on 16 vCPUs (AMD EPYC).", "Our DFT code, DD-RSH-CAM single point (8 atoms, 75 k-points): 39 s on 16 vCPUs (AMD EPYC).", "Our DFT code, DD-RSH-CAM's screened stand-in single point with band energies (8 atoms, 75 k-points, bands at 2 k-points): 1.9 min on 16 vCPUs (AMD EPYC).", "Our DFT code, r²SCAN single point, 2 runs (8 atoms): 11 s (144 k-points) and 16 s (36 k-points) on 4 vCPUs (AMD EPYC).", "Our DFT code, r²SCAN single point with band energies, 3 runs (8 atoms): from 10 s (75 k-points, bands at 4 k-points) to 23 s (5×5×5 k-mesh, bands at 61 k-points) on 4 vCPUs (AMD EPYC), summing to 47 s.", "Our DFT code, HSE06 single point with band energies (8 atoms, 75 k-points, bands at 2 k-points): 76 s on 16 vCPUs (AMD EPYC).", "Our DFT code, HSE06 single point (8 atoms, 75 k-points): 31 s on 16 vCPUs (AMD EPYC).", "Our DFT code, r²SCAN DFPT permittivity and Born charges with their ground state (8 atoms, 32 k-points): 6.8 min on 4 vCPUs (AMD EPYC).", "Our DFT code, r²SCAN DFPT Γ-point phonons with their ground state (8 atoms, 32 k-points): 30 min on 4 vCPUs (AMD EPYC).", "pydefect, finite-size charge corrections, 15 runs: 2 to 3 s each on 4 vCPUs, summing to 42 s.", "Its runs, timed or not, include those on the perfect crystal, and the semilocal search for the defect's structures."]}}